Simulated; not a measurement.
{"formula": "C8H16Au2N8Ni", "space_group": "C2/m", "property": "band gap", "method": {"name": "HSE06, without phonons or spin–orbit coupling, but for the values that name the coupling", "program": "dft", "known_error": "In our tests on 44 magnetic insulators of 3d metals, HSE06 missed the measured gap, mostly an edge of absorption, by 0.7 eV on average, and was usually too wide."}, "notes": ["HSE06 can open a false gap in a magnetic chalcogenide, pnictide or intermetallic compound of V, Cr, Fe, Co or Ni that is really a metal, or make a real gap far too wide: in one of our tests three times the measured one.", "Excitations within a partly filled d shell can absorb light far below this gap.", "That is with the moments along c, and is only an estimate, since a magnet's band edges may be other states in the two methods.", "The remaining notes are on the crystal's structure and ground state.", "r²SCAN+rVV10 can choose the wrong magnetic order, or give one to a crystal that really has none."], "caution": "The crystal's structure or ground state is in some doubt; see the notes after the results.", "values": {"band_gap_eV": 2.74, "gap_type": "direct", "valence_top_at": "Γ", "conduction_bottom_at": "Γ", "least_direct_gap_eV": 2.74, "band_gap_with_spin_orbit_eV": 2.65}, "structure": {"cell": {"a": 10.17, "b": 12.93, "c": 6.276, "beta": 120.55}, "sites": [["Ni", "2a", 0, 0, 0], ["Au", "2b", 0, 0.5, 0], ["Au", "2d", 0, 0.5, 0.5], ["C", "4h", 0, 0.3468, 0.5], ["C", "4i", 0.2837, 0, 0.9146], ["C", "8j", 0.085, 0.2152, 0.0926], ["N", "4h", 0, 0.2569, 0.5], ["N", "4i", 0.1627, 0, 0.8912], ["N", "8j", 0.1197, 0.121, 0.2443], ["H", "8j", 0.0842, 0.1322, 0.3681], ["H", "8j", 0.1188, 0.2856, 0.2045], ["H", "8j", 0.1479, 0.2115, -0.0056], ["H", "8j", 0.2344, 0.1093, 0.3431]], "relaxed_in": "r²SCAN+rVV10", "starting_structure": "a measured one from the Crystallography Open Database"}, "ground_state": {"method": "r²SCAN+rVV10", "program": "dft", "energy_above_hull_meV_per_atom": 154, "band_gap_eV": 1.5, "band_gap_with_spin_orbit_eV": 1.41, "magnetic_order": "ferromagnetic", "kind_of_order_is_decided_in_this_method": false}, "notes_on_the_results": {"notes": ["Both edges belong to the majority spin.", "The gap with spin–orbit coupling is HSE06's, less the 0.09 eV that the coupling takes from the gap in r²SCAN+rVV10 on this structure.", "The remaining notes are on the crystal's structure and ground state.", "Its volume ends 7% smaller than in the measured structure from which it began. The calculation leaves out thermal and zero-point expansion.", "The magnetic order is undecided, since the lowest states are too close to rank with confidence."]}, "run_times": {"this_property": ["HSE06 single point with band energies (35 atoms, 24 k-points, bands at 4 k-points, spin-polarised): 69 s on 16 vCPUs (AMD EPYC)."]}}